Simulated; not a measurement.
{"formula": "MgAl2TiO6", "space_group": "R3", "property": "point defect", "of": {"defect": "Ti on Al's site", "site": ["Al", "3a", 0, 0, 0.2132]}, "method": {"name": "DD-RSH-CAM supercell at one k-point, with the atoms held where r²SCAN left them after a search in PBEsol, and corrected for its size", "program": "Our DFT code for the hybrid's energies, with VASP 6.6.1 for the search and the defect's orbitals, our DFT code for the band gap and the permittivities, and pydefect 0.10.1 for the correction", "known_error": "This sort of defect wasn't checked systematically, but donors' levels deeper than 0.1 eV were 0.4 eV from measured ones on average, and anion vacancies' 0.2 eV. Those checks against measurement, and any on this hybrid's levels in the notes, took its energies from VASP, and weren't repeated with our DFT code's, which are used here."}, "notes": ["Charges from +1 to −1 were calculated, in a supercell of 80 atoms whose images lie 9.8 Å apart. There, at one mean-value k-point, away from Γ, VASP relaxed twelve defect structures with PBEsol, and then, with r²SCAN, the best at each charge that the defect held. A relaxation stops, often at its first step in the second functional, once it is predicted to gain under 4 meV more in the first or 8 meV in the second, and that gain is counted. One that runs out of steps may have up to 50 meV left. The size correction (after Kumagai and Oba) uses a static permittivity of 13.8 to 15.0 by axis. Of two sites it is on the one that is lowest at a charge of +1, by 0.22 eV in PBEsol. Its other charges were started only there, and on another site its levels may differ.", "Where Ti has a partly filled d or f shell, its levels are less sure, since its structures and spins come from semilocal functionals, and a hybrid too can misplace such a shell.", "Each charge's spin was chosen at a k-point that splits degenerate levels, and in PBEsol unless another came close there, so a higher one may be the true one. Only the nearest neighbours are listed, so longer bonds may be left out.", "The remaining notes are on the crystal's structure and ground state.", "In a wide-gap oxide of Ti, V, Nb, Ta, Mo or W, the gap in r²SCAN is typically 0 to 15% below the measured edge of absorption, by our tests."], "caution": "Some of these results are doubtful; see the notes after them.", "structure": {"cell": {"a": 4.918, "c": 13.263}, "sites": [["Mg", "3a", 0, 0, 0], ["Al", "3a", 0, 0, 0.2132], ["Al", "3a", 0, 0, 0.7088], ["Ti", "3a", 0, 0, 0.5036], ["O", "9b", 0.03, 0.3474, 0.7814], ["O", "9b", 0.0552, 0.7004, 0.2782]], "relaxed_in": "r²SCAN", "starting_structure": "a calculated one from the Alexandria database"}, "values": {"host_band_gap_eV": 7.06, "stable_charges": [1, 0, -1], "transition_levels": [{"charges": "+1/0", "above_valence_band_eV": 5.06, "below_conduction_band_eV": 2.0}, {"charges": "0/-1", "above_valence_band_eV": 5.39, "below_conduction_band_eV": 1.66}]}, "ground_state": {"method": "r²SCAN", "program": "our DFT code", "energy_above_hull_meV_per_atom": 46, "magnetic_order": "none"}, "notes_on_the_results": {"notes": ["VASP then ran DD-RSH-CAM on three of the defect's structures and on the perfect cell, with the atoms held. Those are the states that were stable in r²SCAN or might become so, with any other spin that lay lowest in PBEsol but that neither of the two could hold, and the hybrid hasn't tested any other charge. The valence-band top is the perfect cell's highest level, moved by r²SCAN's step from its k-point to the true top, and the gap of 7.1 eV is DD-RSH-CAM's by our DFT code. DD-RSH-CAM's share of exact exchange falls from 100% at short range to 26% at long range, which is the inverse of the crystal's electronic permittivity, and is half way between at 0.3 Å. Where a band edge is made of d levels whose shell isn't full, DD-RSH-CAM's gap can be far too wide: by 1 to 3 eV in the monoxides from MnO to NiO (Liu et al., 2020, J. Phys.: Condens. Matter 32, 015502). In our tests it is 0.7 eV too wide in TiO₂, whose shell is empty, and in LiCoO₂, whose cobalt has no moment, it is 6.5 eV where HSE06 gives 4.2. Our DFT code then ran each of VASP's DD-RSH-CAM supercells again, with its own PAW files, starting from VASP's spins, and sought no other spin. The hybrid's energies and forces, the potentials for its size corrections and the perfect cell's levels are all our DFT code's. VASP's runs give only the shapes and heights of the defect's orbitals, which decide whether a state counts, and the atoms' shares of the spin.", "As the Fermi level rises through the gap, the defect's charge goes from +1 to 0, then −1. (+1/0) lies 5.06 eV above the valence-band top and 2.00 eV below the conduction-band bottom. (0/−1) lies 5.39 eV above the valence-band top and 1.66 eV below the conduction-band bottom.", "Counting from the valence-band top, the study from r²SCAN's energies, in HSE06's gap of 5.2 eV, has (+1/0) at 4.14 eV; (0/−1) at 4.49 eV. That puts (+1/0) 1.10 eV and (0/−1) 0.75 eV below HSE06's conduction-band bottom. That study's figures are by VASP.", "At a charge of +1, it has 6 O at 1.85 to 2.07 Å, where Al had 6 O at 1.84 to 2.01 Å. At a charge of 0, with one unpaired electron and 95% of the atoms' spin on one Ti, it has 6 O at 1.91 to 2.08 Å, where Al had 6 O at 1.84 to 2.01 Å. At a charge of −1, with two unpaired electrons and 78% of the atoms' spin on two Ti, it has 6 O at 1.91 to 2.10 Å, where Al had 6 O at 1.84 to 2.01 Å.", "At a charge of −1, DD-RSH-CAM leaves a force of 1.8 eV/Å, net of any in the perfect cell, on an atom, so that state might gain up to some tenths of an eV by relaxing.", "In the study in r²SCAN, the last electron at a charge of −1 is bound hardly more deeply, if at all, than one that traps itself in the perfect crystal, which gains 0.86 eV with its self-interaction avoided. So it may belong or pass to the host, and that charge may not be stable."]}, "run_times": {"this_property": ["Our DFT code, r²SCAN DFPT permittivity and Born charges with their ground state (10 atoms, 100 k-points, further k-points of its own for the field's response): 14 s on 16 vCPUs (Intel Xeon).", "Our DFT code, RPA@r²SCAN dielectric matrix at one q-point with its ground state (10 atoms, 9 k-points, 831 empty bands, 150 eV screening cutoff): 39 s on 4 vCPUs (Intel Xeon).", "Our DFT code, DD-RSH-CAM single point (10 atoms, 4×4×4 k-mesh): 17 s on 16 vCPUs (Intel Xeon).", "Our DFT code, DD-RSH-CAM's screened stand-in single point with band energies (10 atoms, 4×4×4 k-mesh, bands at 2 k-points): 52 s on 16 vCPUs (Intel Xeon).", "Our DFT code, r²SCAN single point (10 atoms, 100 k-points): 6 s on 4 vCPUs (Intel Xeon).", "Our DFT code, HSE06 single point with band energies (10 atoms, 4×4×4 k-mesh, bands at 2 k-points): 18 s on 16 vCPUs (Intel Xeon).", "Our DFT code, r²SCAN single point with band energies (10 atoms, 6×6×6 k-mesh, bands at 4 k-points): 11 s on 4 vCPUs (Intel Xeon).", "Our DFT code, r²SCAN DFPT Γ-point phonons, permittivity and Born charges with their ground state (10 atoms, 100 k-points, further k-points of its own for the field's response): 15 s on 16 vCPUs (Intel Xeon).", "pydefect, finite-size charge corrections, 16 runs: 1 to 3 s each on 4 vCPUs (AMD EPYC), summing to 32 s.", "Our DFT code, DD-RSH-CAM single point of a supercell, 4 runs (80 atoms, 1 k-point): from 2.4 min to 27 min (spin-polarised) on 4 vCPUs (Intel Xeon), summing to 42 min.", "Its runs, timed or not, include those on the perfect crystal, and the semilocal search for the defect's structures."]}}